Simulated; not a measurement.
{"formula": "Sr2Ca5Ag2", "space_group": "Cmce", "property": "electric field gradients and quadrupole couplings", "method": {"name": "r²SCAN", "program": "dft", "known_error": "These runs use the DFT code's usual PAW data, as the ground state did."}, "notes": ["The gradients are for atoms at rest. Vzz is the tensor's principal value of largest size. A coupling is the size of eQVzz/h, for the isotope's tabulated quadrupole moment Q (Stone, IAEA, INDC(NDS)-0833, 2021). A site's number counts its element's sites in the structure's order.", "The gradients are those of the magnetic state, whose order, uneven filling of the orbitals or slight distortion can give a site a gradient or an asymmetry that the structure's symmetry forbids. Where it makes a site's atoms differ, the largest is given. An NQR line leaves out the hyperfine field of that order, which would split it."], "caution": "Some of these results are doubtful; see the notes after them.", "values": {"sites": {"Sr": {"Vzz_1e21_V_per_m2": -1.62, "asymmetry": 0.09, "isotope": "87Sr", "quadrupole_coupling_size_MHz": 11.9, "highest_NQR_line_MHz": 1.99}, "Ca1": {"Vzz_1e21_V_per_m2": 1.45, "asymmetry": 0.01, "Vzz_axis": "along a", "isotope": "43Ca", "quadrupole_coupling_size_MHz": 1.43, "highest_NQR_line_MHz": 0.306}, "Ca2": {"Vzz_1e21_V_per_m2": 0.82, "asymmetry": 0.75, "Vzz_axis": "at 90° to its shortest bond (to Ag)", "isotope": "43Ca", "quadrupole_coupling_size_MHz": 0.806, "highest_NQR_line_MHz": 0.162}, "Ag": {"Vzz_1e21_V_per_m2": -3.98, "asymmetry": 0.32}}}, "structure": {"cell": {"a": 21.627, "b": 8.034, "c": 8.033}, "sites": [["Sr", "8d", 0.2296, 0, 0], ["Ca", "4a", 0, 0, 0], ["Ca", "16g", 0.1, 0.1719, 0.3281], ["Ag", "8f", 0, 0.1244, 0.6242]], "relaxed_in": "r²SCAN", "starting_structure": "a calculated one from the Alexandria database"}, "ground_state": {"method": "r²SCAN", "program": "dft", "energy_above_hull_meV_per_atom": null, "magnetic_order": "ferromagnetic", "kind_of_order_is_decided_in_this_method": false}, "notes_on_the_results": {"notes": ["At Sr and Ag, a coarser mesh of k-points may change the gradient by up to a quarter, or by 0.04 × 10²¹ V/m² where it is small.", "The remaining notes are on the crystal's structure and ground state.", "The magnetic order is undecided, since the lowest states are too close to rank with confidence. DFT often gives a metal weak moments that the real one lacks, so this one's may not be real.", "We don't give the energy above the hull, which is in doubt."]}, "run_times": {"this_property": ["r²SCAN single point with electric field gradients (18 atoms, 256 k-points, spin-polarised): 9.2 min on 16 vCPUs (Intel Xeon).", "r²SCAN single point with electric field gradients on a coarser k-mesh as a check (18 atoms, 144 k-points, spin-polarised): 3.7 min on 16 vCPUs (Intel Xeon).", "Together these used 3.4 vCPU-hours."]}}